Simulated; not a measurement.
{"formula": "Ca2Pd4Ge3Si", "space_group": "P-4m2", "property": "plasma frequency and Fermi velocity", "method": {"name": "r²SCAN", "program": "The DFT code and BoltzTraP2 26.3.1", "known_error": "In our tests on 28 metals, its plasma frequencies missed the measured ones by 13% in the median and were mostly too high, most of all in the magnets Fe and FeSn, at 1.7 and 2.6 times the measured."}, "notes": ["BoltzTraP2 interpolated the bands from 720 irreducible k-points. The sums over the Fermi surface are at 300 K, without spin–orbit coupling. The plasma frequency is Drude's, unscreened. All electrons are taken to have one mean free path λ, which isn't calculated. Correlations that make electrons heavier are left out."], "values": {"plasma_frequency_eV": 5.33, "rms_fermi_velocity_1e5_m_per_s": 6.88, "resistivity_times_mean_free_path_1e-16_ohm_m2": 12.2, "lowest_plasma_frequency_eV": 3.63, "highest_plasma_frequency_eV": 6.0, "resistivity_times_mean_free_path_along_best_axis_1e-16_ohm_m2": 9.34, "resistivity_times_mean_free_path_along_worst_axis_1e-16_ohm_m2": 31.4}, "structure": {"cell": {"a": 4.239, "c": 10.254}, "sites": [["Ca", "2g", 0, 0.5, 0.2548], ["Pd", "1a", 0, 0, 0], ["Pd", "1b", 0.5, 0.5, 0], ["Pd", "2g", 0, 0.5, 0.6255], ["Ge", "1c", 0.5, 0.5, 0.5], ["Ge", "2g", 0, 0.5, 0.8689], ["Si", "1d", 0, 0, 0.5]], "relaxed_in": "r²SCAN", "starting_structure": "a calculated one from the Alexandria database"}, "ground_state": {"method": "r²SCAN", "program": "dft", "energy_above_hull_meV_per_atom": 46, "magnetic_order": "none"}, "notes_on_the_results": {"notes": ["The plasma frequency is 6.00 eV in the ab plane and 3.63 along c, with a root mean square of 5.33. On their own k-mesh, these sums have 0.42 states per eV and atom at the Fermi level.", "The resistivity times λ is 9.34 × 10⁻¹⁶ Ω m² in the ab plane and 31.4 along c, with a harmonic mean of 12.2."]}, "run_times": {"this_property": ["r²SCAN single point with band energies (10 atoms, 256 k-points, bands at 50 k-points): 27 s on 4 vCPUs (AMD EPYC).", "r²SCAN single point with band energies, 6 runs (10 atoms, 256 k-points): from 13 s (bands at 126 k-points) to 36 s (bands at 320 k-points) on 16 vCPUs (AMD EPYC), summing to 2.6 min.", "BoltzTraP2, band interpolation and Boltzmann transport, 4 runs (10 atoms, 7 bands): from 6 s (50 irreducible k-points) to 11 s (720 irreducible k-points) on 4 vCPUs (AMD EPYC), summing to 31 s.", "Together these used 45 vCPU-minutes."]}}